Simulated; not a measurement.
{"formula": "Li2CaCeTe4", "space_group": "P2/m", "property": "relaxed structure and formation energy", "method": {"name": "r²SCAN+rVV10", "program": "dft", "known_error": "On compounds with a large volume per atom in our tests, it missed measured formation enthalpies by 0.06 eV per atom and volumes by 1.7% on average. Its competing phases and elements may have used any of our builds. Put on one zero, their energies agreed within 0.13 meV per atom in nine of ten, but about one magnetic run in fifty ended in another state."}, "notes": ["A learned potential took the relaxation's first steps, and DFT finished it. No distortion of lower symmetry was looked for, except any that an order of spins or orbitals brings, so the crystal may be unstable against one.", "The values with spin–orbit coupling rest on a further run, with no atom moved. All the others leave it out.", "The hull is built from a list of measured and predicted phases of these elements, in the same method. Most of those were relaxed by a learned potential and then loosely by DFT, which in a few left the potential's cell as it was.", "A label such as Li1 counts that element's sites, in the structure's order.", "The formation energy is relative to bcc Li, fcc Ca, fcc Ce and trigonal Te.", "Our list of phases has no other structure of this formula, so none was compared.", "r²SCAN leaves the 4f electron of trivalent Ce at the Fermi level, which can make an insulator a metal. A partly filled 4f shell has several states in r²SCAN, and a calculation can end in one that is up to 0.1 eV per atom above the lowest.", "Without spin–orbit coupling, a narrow gap in r²SCAN+rVV10 of a compound of Sb, Te, Hg or Tl can be too wide as well as too narrow.", "With spin–orbit coupling a gap in r²SCAN+rVV10 is usually too narrow, so it needn't be nearer the real one than the gap without."], "caution": "Some of these results are doubtful; see the notes after them.", "structure": {"cell": {"a": 7.393, "b": 4.424, "c": 7.577, "beta": 109.61}, "sites": [["Li", "1a", 0, 0, 0], ["Li", "1f", 0, 0.5, 0.5], ["Ca", "1e", 0.5, 0.5, 0], ["Ce", "1g", 0.5, 0, 0.5], ["Te", "2m", 0.2428, 0, 0.7405], ["Te", "2n", 0.2414, 0.5, 0.2539]], "relaxed_in": "r²SCAN+rVV10", "before_relaxation": {"source": "a calculated one from the Alexandria database", "space_group": "P2/m", "cell": {"a": 7.427, "b": 4.452, "c": 7.62, "beta": 109.58}, "sites": [["Li", "1a", 0, 0, 0], ["Li", "1f", 0, 0.5, 0.5], ["Ca", "1e", 0.5, 0.5, 0], ["Ce", "1g", 0.5, 0, 0.5], ["Te", "2m", 0.2418, 0, 0.7399], ["Te", "2n", 0.2409, 0.5, 0.2546]]}}, "values": {"formation_energy_eV_per_atom": -1.401, "energy_above_hull_meV_per_atom": 91, "cohesive_energy_eV_per_atom": 3.88, "band_gap_eV": 0.54, "gap_is_direct": true, "least_direct_gap_eV": 0.54, "density_g_per_cm3": 5.01, "volume_Å3_per_atom": 29.18, "magnetic_order": "none", "formation_energy_with_spin_orbit_eV_per_atom": -1.402, "band_gap_with_spin_orbit_eV": 0.37, "least_direct_gap_with_spin_orbit_eV": 0.44, "dimensions_of_bonding": 3, "is_polar": false, "nearest_neighbours_Å": {"Li–Te": 2.98, "Ce–Te": 3.04, "Ca–Te": 3.13}, "neighbours": {"Li1": "6 Te at 3.08 Å [LiTe₆ octahedron, angles 87 to 93°]", "Li2": "6 Te (2 at 2.98 and 4 at 3.04 Å) [LiTe₆ octahedron, angles 87 to 93°]", "Ca": "6 Te (2 at 3.13 and 4 at 3.14 Å) [CaTe₆ octahedron]", "Ce": "6 Te (2 at 3.04 and 4 at 3.10 Å) [CeTe₆ octahedron]", "Te1": "3 Li (2 at 3.04 and 1 at 3.08 Å), 1 Ce at 3.04 Å and 2 Ca at 3.14 Å", "Te2": "3 Li (1 at 2.98 and 2 at 3.08 Å), 2 Ce at 3.10 Å and 1 Ca at 3.13 Å"}, "lowest_mixture_of_other_formulas": [{"formula": "Li2Te", "space_group": "Fm-3m", "share_of_atoms": 0.375, "formation_energy_eV_per_atom": -1.178, "structure_is_from": "the Materials Project"}, {"formula": "Ce10Te19", "space_group": "P4_2/n", "share_of_atoms": 0.33, "formation_energy_eV_per_atom": -1.563, "structure_is_from": "the Materials Project"}, {"formula": "CaTe", "space_group": "Fm-3m", "share_of_atoms": 0.25, "formation_energy_eV_per_atom": -1.927, "structure_is_from": "the Materials Project"}, {"formula": "CeTe3", "space_group": "Cmcm", "share_of_atoms": 0.045, "formation_energy_eV_per_atom": -1.173, "structure_is_from": "the Materials Project"}], "energy_above_that_mixture_meV_per_atom": 91}, "notes_on_the_results": {"notes": ["With a gap as narrow as this crystal's, r²SCAN+rVV10 can put the wrong valley lowest, as it does in Ge.", "Through its 6 Te, Li1 shares edges with 6 Li, 4 Ca and 2 Ce, and corners with 6 Ce. Through its 6 Te, Li2 shares edges with 6 Li, 2 Ca and 4 Ce, and corners with 6 Ca. Through its 6 Te, Ca shares edges with 6 Li, 2 Ca and 4 Ce, and corners with 6 Li. Through its 6 Te, Ce shares edges with 6 Li, 4 Ca and 2 Ce, and corners with 6 Li.", "No moments survive from a start with parallel spins.", "The band gap is direct, at a point near k = (0.09, 0.07, −0.15). The conduction bands are as low at the zone-boundary point k = (0, 0, 0.5), to within 0.01 eV. Here k is in the reciprocal axes of the conventional cell.", "Its Ce comes out tetravalent, with no moment, which is doubtful in a compound without N, O, F or Cl: in our tests Ce was trivalent in all 30 such compounds that had a gap and a measured structure, though most of their formulas ask for that. So the real crystal, if it exists, may have moments on Ce, and then a narrower gap or none, whatever the method's usual error."]}, "run_times": {"relaxation_and_ground_state": ["The learned potential PET-MAD, first guess at the structure, which DFT may not use (8 atoms): 13 s on 4 vCPUs (AMD EPYC).", "r²SCAN+rVV10 single point, 4 runs (8 atoms): from 13 s (54 k-points) to 29 s (192 k-points) on 4 vCPUs (Intel Xeon), summing to 84 s.", "r²SCAN+rVV10 relaxation (8 atoms, 80 k-points, 5 steps): 10 s on 16 vCPUs (Intel Xeon).", "r²SCAN+rVV10 single point with band energies, 2 runs (8 atoms, 96 k-points): 15 s (bands at 181 k-points) and 15 s (bands at 48 k-points) on 16 vCPUs (Intel Xeon).", "r²SCAN+rVV10 single point with band energies (8 atoms, 96 k-points, bands at 30 k-points): 34 s on 4 vCPUs (Intel Xeon).", "r²SCAN+rVV10+SOC single point with band energies, 2 runs (8 atoms, 54 k-points): 7 s (bands at 14 k-points) and 12 s (with a search for the band edges over many further k-points) on 16 vCPUs (Intel Xeon).", "Together these used 24 vCPU-minutes."]}}